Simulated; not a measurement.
{"series": "The ions of SiHₙ(NMe2)2, in the gas", "what_changes": "the number of H ligands, n", "about": "These values are gathered from the members' own records, and the series may have further members that aren't given here. A pair of members is compared in the methods that have both. The methods disagree on it if two put it in opposite orders, each by more than any stated margin, and it's otherwise too close to tell if one is within that margin. Signs are counted likewise. A percentage is null where the mean size is within the margin. Agreement between methods doesn't show that they're right.", "quantities": [{"quantity": "the vertical ionisation energy, in eV", "methods_and_checks": ["Single points in PySCF, in a triple-zeta basis with diffuse functions (quadruple zeta for CCSD(T)), on ωB97X-D3(BJ) structures, with a shared spin–orbit shift and, unless the value is vertical, zero-point energy. A member may never have been made. The check that follows covers only the members that are marked as within it. On 58 measured vertical ionisation energies of main-group molecules (all closed-shell, and mostly halides, hydrides and organics), ωB97M-V is off by a mean of 0.14 eV (1.3%), which passes the limit of 3% that was set beforehand, as do its trends."], "members": [{"member": "Si(NMe2)2", "ωB97M-V": 7.79, "PBE0-D3(BJ)": 7.54, "r²SCAN-D4": 7.37, "B2GP-PLYP-D3(BJ)": 7.69, "CCSD(T)": 7.81}, {"member": "SiH(NMe2)2", "ωB97M-V": 6.61, "PBE0-D3(BJ)": 6.69, "r²SCAN-D4": 6.62, "B2GP-PLYP-D3(BJ)": 6.6, "CCSD(T)": 6.61}, {"member": "SiH2(NMe2)2", "ωB97M-V": 8.29, "PBE0-D3(BJ)": 7.91, "r²SCAN-D4": 7.65, "B2GP-PLYP-D3(BJ)": 8.28, "CCSD(T)": 8.37}], "agreement": {"margin": 0.05, "all methods": {"on_each_member's_sign": {"agree": 3, "disagree": 0}, "on_each_pair's_order": {"agree": 3, "disagree": 0}}, "PBE0-D3(BJ) against ωB97M-V": {"on_each_member's_sign": {"agree": 3, "disagree": 0}, "on_each_pair's_order": {"agree": 3, "disagree": 0}, "mean_difference": -0.183, "mean_absolute_difference_as_percent_of_the_mean_size": 3.1, "mean_absolute_difference_in_changes_between_members_as_percent_of_their_mean_size": 27.4}, "r²SCAN-D4 against ωB97M-V": {"on_each_member's_sign": {"agree": 3, "disagree": 0}, "on_each_pair's_order": {"agree": 3, "disagree": 0}, "mean_difference": -0.35, "mean_absolute_difference_as_percent_of_the_mean_size": 4.7, "mean_absolute_difference_in_changes_between_members_as_percent_of_their_mean_size": 38.7}, "B2GP-PLYP-D3(BJ) against ωB97M-V": {"on_each_member's_sign": {"agree": 3, "disagree": 0}, "on_each_pair's_order": {"agree": 3, "disagree": 0}, "mean_difference": -0.04, "mean_absolute_difference_as_percent_of_the_mean_size": 0.5, "mean_absolute_difference_in_changes_between_members_as_percent_of_their_mean_size": 5.4}, "CCSD(T) against ωB97M-V": {"on_each_member's_sign": {"agree": 3, "disagree": 0}, "on_each_pair's_order": {"agree": 3, "disagree": 0}, "mean_difference": 0.0333, "mean_absolute_difference_as_percent_of_the_mean_size": 0.4, "mean_absolute_difference_in_changes_between_members_as_percent_of_their_mean_size": 4.8}}}, {"quantity": "the adiabatic ionisation energy, in eV", "methods_and_checks": ["Single points in PySCF, in a triple-zeta basis with diffuse functions (quadruple zeta for CCSD(T)), on ωB97X-D3(BJ) structures, with a shared spin–orbit shift and, unless the value is vertical, zero-point energy. A member may never have been made. Each ion has the lowest form that any start reached. Other isomers weren't searched for, and may lie lower. The check that follows covers only the members that are marked as within it. On 34 measured adiabatic ionisation energies of main-group molecules (mostly small hydrides, halides and alkyls, and none of Ga, In, Sn or Zn), ωB97M-V is off by a mean of 0.16 eV (1.6%), which passes the limit of 3% that was set beforehand, as do its trends."], "members": [{"member": "Si(NMe2)2", "ωB97M-V": 7.56, "PBE0-D3(BJ)": 7.34, "r²SCAN-D4": 7.23, "B2GP-PLYP-D3(BJ)": 7.38, "CCSD(T)": 7.53}, {"member": "SiH(NMe2)2", "ωB97M-V": 5.32, "PBE0-D3(BJ)": 5.51, "r²SCAN-D4": 5.54, "B2GP-PLYP-D3(BJ)": 5.33, "CCSD(T)": 5.38}, {"member": "SiH2(NMe2)2", "ωB97M-V": 7.69, "PBE0-D3(BJ)": 7.39, "r²SCAN-D4": 7.18, "B2GP-PLYP-D3(BJ)": 7.53, "CCSD(T)": 7.69}], "agreement": {"margin": 0.05, "all methods": {"on_each_member's_sign": {"agree": 3, "disagree": 0}, "on_each_pair's_order": {"agree": 2, "disagree": 0, "too_close_to_tell": 1}}, "PBE0-D3(BJ) against ωB97M-V": {"on_each_member's_sign": {"agree": 3, "disagree": 0}, "on_each_pair's_order": {"agree": 2, "disagree": 0, "too_close_to_tell": 1}, "mean_difference": -0.11, "mean_absolute_difference_as_percent_of_the_mean_size": 3.5, "mean_absolute_difference_in_changes_between_members_as_percent_of_their_mean_size": 20.7}, "r²SCAN-D4 against ωB97M-V": {"on_each_member's_sign": {"agree": 3, "disagree": 0}, "on_each_pair's_order": {"agree": 2, "disagree": 0, "too_close_to_tell": 1}, "mean_difference": -0.207, "mean_absolute_difference_as_percent_of_the_mean_size": 5.2, "mean_absolute_difference_in_changes_between_members_as_percent_of_their_mean_size": 30.8}, "B2GP-PLYP-D3(BJ) against ωB97M-V": {"on_each_member's_sign": {"agree": 3, "disagree": 0}, "on_each_pair's_order": {"agree": 3, "disagree": 0}, "mean_difference": -0.11, "mean_absolute_difference_as_percent_of_the_mean_size": 1.7, "mean_absolute_difference_in_changes_between_members_as_percent_of_their_mean_size": 8.0}, "CCSD(T) against ωB97M-V": {"on_each_member's_sign": {"agree": 3, "disagree": 0}, "on_each_pair's_order": {"agree": 3, "disagree": 0}, "mean_difference": 0.01, "mean_absolute_difference_as_percent_of_the_mean_size": 0.4, "mean_absolute_difference_in_changes_between_members_as_percent_of_their_mean_size": 3.8}}}, {"quantity": "the peak of the total cross section for ionisation by electrons, in Å²", "methods_and_checks": ["The binary-encounter-Bethe (BEB) model, on PySCF's Hartree–Fock orbitals with its threshold moved to DFT's ionisation energy, or on G₀W₀'s levels from ωB97X-D3(BJ). Both have core potentials beyond Ne. On 13 measured peak cross sections of main-group molecules (etchants, CO2 and halides of Si, Ga, Ge and Sn), BEB on Hartree–Fock's levels is off by a mean of 1.54 Å² (20.6%), and it misses the limits that were set beforehand (20% in values, 50% in their differences, and 85% of those with the right sign). On those 13, BEB on G₀W₀'s levels is off by 22.7%, and misses the limits too. On 7 more (alcohols, oxides of nitrogen and C2H2), which are too few to judge, the two are off by 12.5% and 20.6%, or 16.1% and 19.5% with a rough value for SiMe4."], "members": [{"member": "Si(NMe2)2", "BEB on Hartree–Fock's levels": 18.7, "BEB on G₀W₀'s levels": 20.9}, {"member": "SiH(NMe2)2", "BEB on Hartree–Fock's levels": 19.0, "BEB on G₀W₀'s levels": 21.3}, {"member": "SiH2(NMe2)2", "BEB on Hartree–Fock's levels": 19.1, "BEB on G₀W₀'s levels": 21.2}], "agreement": {"BEB on G₀W₀'s levels against BEB on Hartree–Fock's levels": {"on_each_member's_sign": {"agree": 3, "disagree": 0}, "on_each_pair's_order": {"agree": 2, "disagree": 1}, "mean_difference": 2.2, "mean_absolute_difference_as_percent_of_the_mean_size": 11.6, "mean_absolute_difference_in_changes_between_members_as_percent_of_their_mean_size": 50.0}}}, {"quantity": "the mean static electronic polarisability, in Å³", "methods_and_checks": ["ωB97M-V without its VV10 term, in PySCF, with all electrons in x2c-TZVPPall and diffuse functions. The polarisability is the electronic part alone, from the dipole in small static fields. The check that follows covers only the members that are marked as within it. On 16 measured polarisabilities (of hydrides, halides, three metallocenes and OsO4), ωB97M-V is off by a mean of 0.31 Å³ (3.6%), which passes the limit of 6% that was set beforehand, as do its trends."], "members": [{"member": "Si(NMe2)2", "ωB97M-V": 15.3}, {"member": "SiH(NMe2)2", "ωB97M-V": 15.5}, {"member": "SiH2(NMe2)2", "ωB97M-V": 14.3}]}]}